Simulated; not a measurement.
{"material": "amorphous W₅₃Zr₂₈Al₁₄Cu₅", "nominal_atomic_percent": {"Al": 14.0, "Cu": 5.0, "W": 53.0, "Zr": 28.0}, "how_its_cells_were_made": "The learned potential PET-MAD-S 1.6 cooled 6 melts of about 100 atoms (starting temperature 3000 to 3300 K) at 33 to 37 K/ps, with its pressure corrected to DFT's, to 45% of their starting temperature, and then to 300 K in a few ps. VASP, in r²SCAN at one k-point, without spin, then relaxed each glass's atoms and volume at 0 K. So fast a quench leaves more disorder than a real glass has, and the composition may really crystallise or unmix.", "cell": "Number 4 of 6. One cell's values scatter about the glass's.", "atoms_in_the_cell": {"Al": 15, "Cu": 5, "W": 55, "Zr": 29}, "structure": {"method": "A learned potential's quench, relaxed in r²SCAN by VASP.", "cubic_cell_side_angstrom": 12.307, "positions_angstrom": {"Al": [[3.4, 9.12, 6.64], [8.04, 9.08, 6.55], [7.71, 3.57, 7.22], [3.64, 1.97, 10.7], [5.09, 4.47, 0.25], [11.09, 6.29, 2.14], [2.77, 6.09, 3.71], [5.53, 11.16, 0.63], [10.31, 9.91, 10.27], [6.35, 2.48, 3.1], [8.94, 7.89, 11.06], [12.14, 0.77, 10.45], [7.3, 0.95, 11.89], [5.72, 1.99, 7.84], [8.53, 7.23, 1.68]], "Cu": [[4.34, 2.09, 4.6], [10.55, 3.95, 2.6], [10.03, 7.29, 6.01], [9.21, 7.92, 8.46], [3.87, 4.34, 10.44]], "W": [[10.98, 12.04, 8.33], [4.8, 9.54, 10.89], [9.5, 1.05, 3.96], [10.01, 5.59, 12.01], [5.66, 9.82, 8.2], [0.49, 10.28, 2.64], [10.0, 1.96, 6.59], [10.67, 2.5, 9.18], [7.24, 5.89, 11.62], [4.67, 6.85, 11.34], [5.63, 7.53, 6.68], [6.71, 7.75, 9.5], [1.61, 1.24, 12.29], [2.16, 2.24, 2.5], [8.02, 10.67, 4.17], [1.35, 8.39, 8.29], [7.55, 10.48, 10.95], [7.56, 12.27, 2.12], [3.92, 7.75, 8.91], [0.46, 11.12, 0.19], [0.99, 7.73, 2.47], [0.46, 10.53, 9.85], [8.51, 10.67, 8.63], [8.57, 3.45, 4.52], [0.42, 4.19, 7.44], [6.71, 11.73, 7.02], [6.58, 8.45, 0.13], [0.41, 6.01, 0.06], [3.1, 10.33, 9.01], [2.12, 0.39, 9.25], [1.27, 10.87, 7.01], [11.59, 7.51, 10.08], [9.18, 5.81, 4.0], [1.88, 0.66, 4.57], [5.65, 9.95, 5.36], [9.13, 3.11, 11.35], [2.92, 6.23, 0.93], [7.85, 6.21, 6.68], [3.07, 11.44, 11.53], [2.65, 11.98, 1.87], [9.17, 1.98, 1.52], [1.16, 3.0, 10.12], [11.39, 4.83, 9.85], [4.42, 7.97, 4.32], [6.25, 9.33, 2.71], [0.9, 8.63, 5.47], [10.23, 4.58, 6.75], [10.28, 11.22, 2.25], [8.52, 9.94, 1.08], [9.22, 11.73, 6.27], [2.42, 3.75, 0.25], [11.91, 6.61, 7.64], [1.01, 4.63, 2.41], [4.07, 4.02, 2.58], [7.38, 7.65, 4.45]], "Zr": [[1.94, 8.49, 11.3], [5.75, 4.78, 5.03], [10.42, 8.69, 3.72], [11.7, 11.65, 5.07], [8.26, 1.14, 8.97], [4.73, 1.64, 0.89], [12.26, 5.95, 4.8], [2.3, 3.65, 5.12], [8.81, 5.41, 9.26], [11.04, 9.45, 7.33], [6.46, 3.24, 10.43], [5.05, 12.09, 3.5], [3.6, 9.05, 1.44], [5.4, 12.26, 9.86], [7.09, 1.34, 5.42], [12.03, 0.92, 2.28], [2.77, 6.29, 6.64], [11.67, 3.13, 0.12], [7.73, 4.35, 1.63], [5.44, 5.26, 8.36], [9.94, 12.27, 11.87], [1.91, 5.84, 9.71], [11.22, 8.67, 0.51], [3.85, 12.25, 6.68], [3.14, 3.05, 8.02], [11.86, 2.79, 4.59], [0.68, 1.47, 7.16], [5.63, 6.5, 2.09], [2.82, 10.32, 4.22]]}}, "density": {"method": "The volume that VASP's r²SCAN gave after the learned potential's quench.", "known_error": "Against 31 measured amorphous metals it was 3% high on average, and its root-mean-square error in a change was 9%.", "g_per_cm3": 12.0}, "resistivity": {"method": "Calculated by the Kubo–Greenwood formula, in r²SCAN without spin, by our plane-wave PAW DFT code, at 500 eV on a shifted 3×3×3 mesh. The formula's delta function is broadened to a half-width of 0.1 eV at 1/e of its height. The conductivity is averaged over the axes. The structure is VASP's relaxed one, with no thermal motion, so the temperature enters only by the Fermi function. Spin–orbit coupling, localisation beyond the cell, and a real sample's impurities, voids and surfaces are left out.", "known_error": "It narrowly missed our bar on 93 measured amorphous metals with under 40% of Mn, Fe and Co. It was about 10% low on average, and the root-mean-square error of the logarithm was 26% (32% among films), against 53% for one constant. By a split made afterwards, the 71 that are based on transition metals give 21% against 28%, with 83% of clearly different pairs in the right order, where our bar is 85%. All ten that measure over 300 µΩ cm came out at 0.4 to 0.7 of that. Only one of the 93 held nitrogen, and none was a boride or phosphide of an early transition metal.", "at_300_k_microohm_cm": 177.0, "at_other_broadenings_microohm_cm": {"0.05 eV": 191.0, "0.2 eV": 171.0, "0.4 eV": 162.0}, "notes_on_the_results": {"cautions": ["Among the checked alloys that were calculated at 100 to 200 µΩ cm, one constant did as well as this method (22%), so a small difference from another such alloy may not be real."]}}, "density_of_states": {"method": "Our sums over the same levels, in r²SCAN without spin, by our plane-wave PAW DFT code, each broadened by exp(−x²/s²) with s = 0.15 eV, and counting both spins.", "known_error": "It wasn't checked against measurements. A measured Sommerfeld coefficient is larger than the bare one, by the electrons' coupling to vibrations and spins.", "at_the_fermi_level_per_ev_and_atom": 0.7}, "run_times": ["r²SCAN ground state and Kubo–Greenwood sums in our DFT code (104 atoms): 328 s on 16 vCPUs (AMD EPYC)."]}